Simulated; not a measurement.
{"formula": "BaCO3", "space_group": "Pnma", "property": "surface energy and band edges", "of": {"face": "(1 0 0)", "termination": "CO3, with 2 Ba at 1.06 Å beneath it as cut"}, "method": {"name": "r²SCAN on a slab, with HSE06 for the band edges that are marked so", "program": "dft", "known_error": "In our tests on ten faces, ionisation energies were on average 0.4 eV off in HSE06 and 0.8 in r²SCAN, and up to 1.1 and 1.7 too low (MgO), and seven faces' affinities 0.3 and 0.4 eV off on average, and up to 0.9 and 1.2; the surface energy is untested."}, "notes": ["The band edges are the crystal's own, and leave out the face's states in the gap.", "The cut breaks 12.6 Ba–O (2.74 to 2.76 Å) bonds per nm², for the two new faces together.", "The slab is bare and stoichiometric. A learned potential (PET-OMat) chose its cut and starting positions, from which r²SCAN relaxed it, with its middle held. A reconstruction may have been missed.", "The remaining notes are on the crystal's structure and ground state.", "The gap in r²SCAN is typically 20 to 30% too narrow, by our tests."], "values": {"surface_energy_J_per_m2": 0.47, "ionisation_energy_eV": 5.93, "electron_affinity_eV": 0.93, "ionisation_energy_hse06_eV": 6.84, "electron_affinity_hse06_eV": 0.56, "gap_at_face_eV": 4.56, "filled_surface_states_above_valence_top_eV": 0.44, "tensile_surface_stress_averaged_over_directions_N_per_m": 0.1, "outer_atoms_move_out_from_slab_middle_A": {"O": -0.21, "C": -0.2}}, "structure": {"cell": {"a": 6.396, "b": 5.332, "c": 8.948}, "sites": [["Ba", "4c", 0.2458, 0.25, 0.0838], ["C", "4c", 0.0823, 0.25, 0.7441], ["O", "4c", 0.0892, 0.25, 0.6001], ["O", "8d", 0.0825, 0.0406, 0.8163]], "relaxed_in": "r²SCAN", "starting_structure": "a measured one from the Crystallography Open Database", "slab": {"atoms": 60, "thickness_A": 19.2, "surface_cell": {"a": 5.33, "b": 8.95, "gamma": 90.0}}}, "ground_state": {"method": "r²SCAN", "program": "dft", "energy_above_hull_meV_per_atom": 0, "magnetic_order": "none"}, "run_times": {"this_property": ["The learned potential PET-OMat, first guess at the structure, which DFT may not use (20 atoms): 8 s on 4 vCPUs (Intel Xeon).", "The learned potential PET-OMat, screening and relaxations of candidate slabs, 3 runs (at most 128 atoms): from 88 s (1 face) to 7.3 min (14 faces) on 16 vCPUs, summing to 11 min.", "r²SCAN relaxation in a fixed cell, 6 runs (cell with vacuum): from 18 s (40 atoms, 8 k-points, 6 steps) to 35 s (60 atoms, 12 k-points, 6 steps) on 16 vCPUs (AMD EPYC), summing to 2.6 min.", "r²SCAN single point, 6 runs (cell with vacuum): from 14 s (40 atoms, 16 k-points) to 25 s (60 atoms, 16 k-points) on 16 vCPUs (AMD EPYC), summing to 1.9 min.", "r²SCAN single point, 6 runs: from 13 s (20 atoms, 48 k-points) to 31 s (40 atoms, 6 k-points, cell with vacuum) on 4 vCPUs (AMD EPYC), summing to 2.1 min.", "r²SCAN single point with band energies, 3 runs (60 atoms, cell with vacuum): from 41 s (8 k-points, bands at 18 k-points) to 51 s (12 k-points, bands at 22 k-points) on 16 vCPUs (AMD EPYC), summing to 2.3 min.", "r²SCAN single point with band energies, 2 runs (20 atoms, 24 k-points, bands at 1 k-point): 9 to 10 s each on 4 vCPUs (AMD EPYC).", "HSE06 single point (20 atoms, 24 k-points): 11 s on 16 vCPUs (AMD EPYC).", "HSE06 single point, 3 runs (40 atoms, 6 k-points, cell with vacuum): 3.6 to 7.9 min each on 16 vCPUs (AMD EPYC), summing to 17 min.", "Together these used 9.5 vCPU-hours.", "These runs were for 3 cuts of its faces together."]}}